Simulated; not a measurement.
{"formula": "Na2B2O4(OH)4·6H2O", "space_group": "P-1", "property": "refractive index and optical absorption", "method": {"name": "r²SCAN+rVV10 by independent particles, moved to HSE06's gap, without excitons, local fields, phonons or spin–orbit coupling", "program": "dft", "known_error": "In our tests on 54 crystals with direct gaps over 1.2 eV, it missed the refractive index measured below the gap by 3% on average, while Abbe numbers were about a quarter too high, and absorption near the edge was often only half the measured."}, "notes": ["Local fields would lower the index and the absorption most for light polarised perpendicular to its layers. In our tests on four layered semiconductors, that index less the one within the layers was 0.2 to 0.6 too high, so a large birefringence may be half the real one, and a small one many times too small or of the wrong sign.", "The onsets share the error of HSE06's gap. In our tests on 19 crystals other than halides to which it gave over 6 eV, HSE06 missed the measured gap, mostly an edge of absorption, by 0.65 eV on average, and was usually too narrow.", "Coordinates of k are in the reciprocal axes of the conventional cell.", "The remaining notes are on the crystal's structure and ground state.", "The gap in r²SCAN+rVV10 is typically 20 to 30% too narrow, by our tests."], "values": {"refractive_index_at_long_wavelengths": 1.48, "electronic_permittivity": 2.19, "refractive_index_at_589_nm": 1.49, "refractive_index_at_589_nm_by_polarisation": {"at 25° from c": 1.46, "at 3° from b": 1.47, "at 27° from a": 1.54}, "birefringence_at_long_wavelengths": 0.08, "birefringence_at_589_nm": 0.084, "abbe_number": 82, "onset_of_direct_absorption_at_1_per_μm_eV": 6.82, "onset_above_band_gap_eV": 0.33, "onset_of_direct_absorption_at_10_per_μm_eV": 8.54, "direct_absorption_at_589_nm_per_μm": 0, "efficiency_of_an_ideal_solar_cell_0.5_μm_thick_by_direct_absorption_percent": 0.0}, "structure": {"cell": {"a": 6.579, "b": 6.925, "c": 7.149, "alpha": 70.27, "beta": 79.7, "gamma": 65.02}, "sites": [["Na", "1a", 0, 0, 0], ["Na", "1d", 0.5, 0, 0], ["H", "2i", 0.009, 0.6703, 0.499], ["H", "2i", 0.0945, 0.1797, 0.2587], ["H", "2i", 0.1215, 0.5332, 0.2], ["H", "2i", 0.2453, 0.9262, 0.3313], ["H", "2i", 0.3337, 0.5916, 0.1596], ["H", "2i", 0.3342, 0.1288, 0.6463], ["H", "2i", 0.3187, 0.9005, 0.6795], ["H", "2i", 0.3178, 0.4698, 0.9212], ["B", "2i", 0.3087, 0.5089, 0.6305], ["O", "2i", 0.0642, 0.5975, 0.6321], ["O", "2i", 0.1877, 0.0509, 0.2115], ["O", "2i", 0.2017, 0.6126, 0.0975], ["O", "2i", 0.2844, 0.0163, 0.7429], ["O", "2i", 0.3672, 0.7094, 0.5354], ["O", "2i", 0.3884, 0.3647, 0.4969], ["O", "2i", 0.3962, 0.3866, 0.8241]], "relaxed_in": "r²SCAN+rVV10", "starting_structure": "a measured one from the Crystallography Open Database"}, "ground_state": {"method": "r²SCAN+rVV10", "program": "dft", "energy_above_hull_meV_per_atom": 40, "magnetic_order": "none"}, "notes_on_the_results": {"notes": ["Every transition is moved up by 1.67 eV, which makes the least direct gap 6.51 eV, as in HSE06. The band gap in HSE06 is 6.49 eV, and without phonons nothing is absorbed between the two.", "The transition across r²SCAN+rVV10's least direct gap, at the zone-boundary point k = (0.5, 0, 0), is forbidden or nearly so: its Kane energy 2|p|²/m is under 0.01 eV. The first transition at that point whose mean Kane energy is 1 eV or more lies 2.67 eV higher.", "Direct absorption that is under 1 per μm, but can still matter in a thick piece, begins at the least direct gap of 6.51 eV.", "Some polarisation reaches 1 per μm at 6.80 eV, and at 7.24 eV all of them do, a spread of 0.45 eV. The first polarisation lies at 30° from a and the last at 34° from b, 56° apart.", "Up to 14 eV, the mean ε₂, smoothed, has peaks of 0.12 at 7.0 eV, 1.8 at 9.5 eV and 1.3 at 12.3 eV.", "The remaining notes are on the crystal's structure and ground state.", "Its volume ends 6% smaller than in the measured structure from which it began. The calculation leaves out thermal and zero-point expansion."]}, "run_times": {"this_property": ["HSE06 single point with band energies (34 atoms, 3×3×3 k-mesh, bands at 7 k-points): 21 s on 16 vCPUs (AMD EPYC).", "r²SCAN+rVV10 single point with independent-particle optics, 2 runs (34 atoms, 64 k-points): 18 s (1 k-point for the optics, 52 empty bands) and 2.9 min (74 empty bands) on 16 vCPUs (AMD EPYC).", "Together these used 57 vCPU-minutes."]}}